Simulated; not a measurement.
{"formula": "Tl2ScInBr6", "space_group": "R-3", "property": "band gap", "method": {"name": "HSE06, without phonons or spin–orbit coupling, but for the values that name the coupling", "program": "dft", "known_error": "In our tests on 150 semiconductors to which it gave 1 to 4 eV, HSE06 missed the measured gap by 0.3 eV on average, and was up to about 1 eV too narrow in ionic ones."}, "notes": ["The change that spin–orbit coupling makes to the gap is from HSE06 made self-consistent with it.", "In our tests on five halides of Tl or Pb, HSE06's gap with the coupling was 0.4 to 1.0 eV narrower than the measured one.", "Coordinates of k are in the reciprocal axes of the conventional cell."], "values": {"band_gap_eV": 2.89, "gap_type": "indirect", "valence_top_at": "zone-boundary point k = (0.5, 0, 0.5)", "conduction_bottom_at": "zone-boundary point k = (0, 0, 1.5)", "least_direct_gap_eV": 2.96, "least_direct_gap_at": "zone-boundary point k = (0, 0, 1.5)", "band_gap_with_spin_orbit_eV": 2.76, "least_direct_gap_with_spin_orbit_eV": 2.85}, "structure": {"cell": {"a": 8.266, "c": 17.075}, "sites": [["Tl", "6c", 0, 0, 0.2434], ["Sc", "3a", 0, 0, 0], ["In", "3b", 0, 0, 0.5], ["Br", "18f", 0.0393, 0.2791, 0.0889]], "relaxed_in": "r²SCAN+rVV10", "starting_structure": "a calculated one from the Alexandria database"}, "ground_state": {"method": "r²SCAN+rVV10", "program": "dft", "energy_above_hull_meV_per_atom": 41, "band_gap_eV": 2.3, "band_gap_with_spin_orbit_eV": 2.2, "magnetic_order": "none"}, "notes_on_the_results": {"notes": ["The remaining notes are on the crystal's structure and ground state.", "The crystal's relaxation began in space group R3 with 10 atoms in the primitive cell, and ended within 0.03 Å of the higher symmetry of space group R-3."]}, "run_times": {"this_property": ["HSE06 single point with band energies, 2 runs (10 atoms): 29 s (3×3×3 k-mesh, bands at 5 k-points) and 44 s (16 k-points, bands at 2 k-points) on 16 vCPUs (Intel Xeon).", "HSE06+SOC single point with band energies (10 atoms, 16 k-points, bands at 2 k-points): 4.5 min on 16 vCPUs (Intel Xeon).", "Together these used 91 vCPU-minutes."]}}